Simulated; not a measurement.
{"formula": "Tl2AlF5", "space_group": "Cmcm", "property": "refractive index and optical absorption", "method": {"name": "r²SCAN by independent particles, moved to HSE06's gap, without excitons, local fields, phonons or spin–orbit coupling", "program": "dft", "known_error": "In our tests on 54 crystals with direct gaps over 1.2 eV, it missed the refractive index measured below the gap by 3% on average, while Abbe numbers were about a quarter too high, and absorption near the edge was often only half the measured."}, "notes": ["If p, d or f levels of Tl form a band edge, spin–orbit coupling mixes them, which can shrink the spread between polarisations.", "The onsets rest on HSE06's gap, which is too narrow in such halides, and leave out excitons, which lower a real edge and so take back part of that error. In our tests on five, that gap lay from 1.5 eV under the measured edge of absorption to 0.3 above it.", "In our tests on five halides of Tl or Pb, HSE06's gap with the coupling was 0.4 to 1.0 eV narrower than the measured one.", "The remaining notes are on the crystal's structure and ground state.", "Without spin–orbit coupling, the gap in r²SCAN of a halide of Tl or Pb is typically about 10% too narrow.", "With spin–orbit coupling a gap in r²SCAN is usually too narrow, so it needn't be nearer the real one than the gap without."], "caution": "Some of these results are doubtful; see the notes after them.", "values": {"refractive_index_at_long_wavelengths": 1.67, "electronic_permittivity": 2.79, "refractive_index_at_589_nm": 1.7, "refractive_index_at_589_nm_by_polarisation": {"along a": 1.68, "along b": 1.68, "along c": 1.73}, "birefringence_at_long_wavelengths": 0.043, "birefringence_at_589_nm": 0.05, "abbe_number": 32, "onset_of_direct_absorption_at_1_per_μm_eV": 5.09, "onset_above_band_gap_eV": 0.18, "onset_of_direct_absorption_at_10_per_μm_eV": 5.48, "direct_absorption_at_589_nm_per_μm": 0, "efficiency_of_an_ideal_solar_cell_0.5_μm_thick_by_direct_absorption_percent": 0.0}, "structure": {"cell": {"a": 8.831, "b": 8.831, "c": 7.456}, "sites": [["Tl", "8g", 0.2494, 0.252, 0.25], ["Al", "4a", 0, 0, 0], ["F", "4c", 0, 0.0042, 0.25], ["F", "8e", 0.203, 0, 0], ["F", "8f", 0, 0.203, 0.5048]], "relaxed_in": "r²SCAN", "starting_structure": "a measured one from the Crystallography Open Database"}, "ground_state": {"method": "r²SCAN", "program": "dft", "energy_above_hull_meV_per_atom": 12, "magnetic_order": "none"}, "notes_on_the_results": {"notes": ["Every transition is moved up by 0.60 eV, which makes the least direct gap 5.07 eV, as in HSE06. The band gap in HSE06 is 4.91 eV, and without phonons nothing is absorbed between the two.", "The transition across r²SCAN's least direct gap, at Γ, is allowed: its Kane energy 2|p|²/m is 4.67 eV, as a mean over polarisations (0.00 along a, 0.00 along b and 14 along c).", "Some polarisation reaches 1 per μm at 5.07 eV, and at 5.21 eV all of them do, a spread of 0.14 eV. By axis, it is first reached at 5.21 eV along a, 5.21 eV along b and 5.07 eV along c.", "Up to 12 eV, the mean ε₂, smoothed, has peaks of 3.4 at 7.6 eV, 3.4 at 8.6 eV and 3.9 at 9.0 eV.", "Spin–orbit coupling, which is left out, narrows the band gap by 0.13 eV, and may move the onsets by as much.", "The remaining notes are on the crystal's structure and ground state.", "The crystal's relaxation moved far from the starting structure.", "Its volume ends 6% smaller and its cell's b ends 12% shorter than in the measured structure from which it began, which is beyond the usual error.", "The crystal's structure is within 0.1 Å of space group P4/mmm."]}, "run_times": {"this_property": ["HSE06 single point with band energies (16 atoms, 3×3×3 k-mesh, bands at 4 k-points): 20 s on 16 vCPUs (AMD EPYC).", "r²SCAN single point with independent-particle optics, 2 runs (16 atoms, 72 k-points): 26 s (1 k-point for the optics, 32 empty bands) and 4.0 min (58 empty bands) on 4 vCPUs (AMD EPYC).", "Together these used 23 vCPU-minutes."]}}